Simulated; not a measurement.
{"formula": "Sr2ScGaO5", "space_group": "Ima2", "property": "point defect", "of": {"defect": "interstitial H"}, "method": {"name": "HSE06 supercell at one k-point, with the atoms held where r²SCAN left them after a search in PBEsol, and corrected for its size", "program": "VASP 6.6.1, with our DFT code for the band gap and the permittivities, and pydefect 0.10.1 for the correction", "known_error": "Hydrogen's levels were 0.09 eV from measured ones on average in eight semiconductors, though in wide gaps it came out deep where a shallow state is also seen."}, "notes": ["Charges from +1 to −1 were calculated, in a supercell of 90 atoms whose images lie 11.8 Å apart. There, at one mean-value k-point, away from Γ, VASP relaxed eleven defect structures with PBEsol, and then, with r²SCAN, the best at each charge that the defect held. A relaxation stops, often at its first step in the second functional, once it is predicted to gain under 4 meV more in the first or 8 meV in the second, and that gain is counted. One that runs out of steps may have up to 50 meV left. The size correction (after Kumagai and Oba) uses a static permittivity of 12 to 21 by axis.", "Only its likeliest places were calculated, so a lower one may have been missed. Only the nearest neighbours are listed, so longer bonds may be left out.", "The remaining notes are on the crystal's structure and ground state.", "The gap in r²SCAN is typically 20 to 30% too narrow, by our tests."], "caution": "Some of these results are doubtful; see the notes after them.", "structure": {"cell": {"a": 15.112, "b": 5.925, "c": 5.697}, "sites": [["Sr", "8c", 0.1116, 0.0205, 0], ["Sc", "4a", 0, 0, 0.4937], ["Ga", "4b", 0.25, 0.5722, 0.0238], ["O", "4b", 0.25, 0.6592, 0.3447], ["O", "8c", 0.012, 0.7465, 0.2459], ["O", "8c", 0.1441, 0.0663, 0.4721]], "relaxed_in": "r²SCAN", "starting_structure": "a calculated one from the Materials Project"}, "values": {"host_band_gap_eV": 4.5, "stable_charges": [1, -1], "transition_levels": [{"charges": "+1/-1", "above_valence_band_eV": 2.93, "below_conduction_band_eV": 1.57}]}, "ground_state": {"method": "r²SCAN", "program": "our DFT code", "energy_above_hull_meV_per_atom": 0, "magnetic_order": "none"}, "notes_on_the_results": {"notes": ["VASP then ran HSE06 on four of the defect's structures and on the perfect cell, with the atoms held. Those are the states that were stable in r²SCAN or might become so, and the hybrid hasn't tested any other charge. The valence-band top is the perfect cell's highest level, moved by r²SCAN's step from its k-point to the true top, and the gap of 4.5 eV is HSE06's by our DFT code.", "As the Fermi level rises through the gap, the defect's charge goes from +1 to −1. (+1/−1) lies 2.93 eV above the valence-band top and 1.57 eV below the conduction-band bottom. It takes more than one electron at once (negative U), and there the charge 0 lies 1.55 eV higher by a hydrogen-like estimate.", "Counting from the valence-band top, the study from r²SCAN's energies, in the same gap, has (+1/−1) at 2.84 eV.", "At a charge of +1, it has 1 O at 1.01 Å. At a charge of −1, it has 1 Ga at 1.75 Å and 2 Sr at 2.47 Å.", "HSE06 often makes so wide a gap too narrow, by a few tenths of an eV or, in the widest, by over 2 eV, so levels may lie further from one edge or both than is given, and one just inside the true gap may be missed."]}, "run_times": {"this_property": ["Our DFT code, r²SCAN single point (18 atoms, 32 k-points): 11 s on 4 vCPUs (AMD EPYC).", "Our DFT code, HSE06 single point (18 atoms, 32 k-points): 54 s on 16 vCPUs (AMD EPYC).", "Our DFT code, r²SCAN single point with band energies (18 atoms, 75 k-points, bands at 4 k-points): 16 s on 4 vCPUs (AMD EPYC).", "Our DFT code, r²SCAN DFPT Γ-point phonons, permittivity and Born charges with their ground state (18 atoms, 32 k-points, further k-points of its own for the field's response): 6.7 min on 4 vCPUs (AMD EPYC 7R43).", "pydefect, finite-size charge corrections, 20 runs: 2 to 4 s each on 4 vCPUs, summing to 48 s.", "Its runs, timed or not, include those on the perfect crystal, and the semilocal search for the defect's structures."]}}